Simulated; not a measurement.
{"formula": "TiIr", "space_group": "P4/mmm", "property": "surface energy and work function", "of": {"face": "(1 0 1)", "termination": "TiIr, with TiIr at 2.24 Å beneath it as cut"}, "method": {"name": "r²SCAN on a slab", "program": "dft", "known_error": "In our r²SCAN tests, work functions were 0.2 eV too low on average and up to 0.7 (37 faces of 16 crystals), and five elements' mean surface energies within 21% of measurement; compounds' are untested."}, "notes": ["The surface stress is rough: in our test on one face of a metal, it went from 0.8 to 1.9 N/m with the mesh and the thickness.", "The cut breaks 30.1 Ti–Ir (2.70 Å), 7.5 Ir–Ir (2.93 Å) and 7.5 Ti–Ti (2.93 Å) bonds per nm², for the two new faces together.", "The slab is bare and stoichiometric. A learned potential (PET-OMat) chose its cut and starting positions, from which r²SCAN relaxed it, with its middle held. A reconstruction may have been missed, and no other thickness was tried.", "The values leave out spin–orbit coupling.", "The remaining notes are on the crystal's structure and ground state.", "A real form can lie above another if it is made at high pressure or temperature. DFT can also misrank two forms, as r²SCAN puts rutile above anatase, and hcp Co above bcc."], "values": {"surface_energy_J_per_m2": 1.85, "work_function_eV": 4.35, "tensile_surface_stress_averaged_over_directions_N_per_m": 3.3, "outer_atoms_move_out_from_slab_middle_A": {"Ir": -0.19, "Ti": 0.07}}, "structure": {"cell": {"a": 2.925, "c": 3.475}, "sites": [["Ti", "1a", 0, 0, 0], ["Ir", "1d", 0.5, 0.5, 0.5]], "relaxed_in": "r²SCAN", "starting_structure": "a measured one from the Crystallography Open Database", "slab": {"atoms": 14, "thickness_A": 15.7, "surface_cell": {"a": 2.93, "b": 4.54, "gamma": 90.0}}}, "ground_state": {"method": "r²SCAN", "program": "dft", "energy_above_hull_meV_per_atom": 24, "magnetic_order": "none"}, "notes_on_the_results": {"notes": ["The remaining notes are on the crystal's structure and ground state.", "The crystal lies 24 meV per atom above another structure of this formula, one from OQMD in space group Cmmm."]}, "run_times": {"this_property": ["The learned potential PET-OMat, first guess at the structure, which DFT may not use (2 atoms): 12 s on 4 vCPUs (Intel Xeon).", "The learned potential PET-OMat, screening and relaxations of candidate slabs, 3 runs (at most 112 atoms): from 18 s (1 face) to 86 s (12 faces) on 16 vCPUs, summing to 2.2 min.", "r²SCAN relaxation in a fixed cell, 4 runs (cell with vacuum): from 19 s (16 atoms, 81 k-points, 5 steps) to 77 s (20 atoms, 78 k-points, 4 steps) on 16 vCPUs (AMD EPYC), summing to 3.3 min.", "r²SCAN single point, 2 runs (cell with vacuum): 19 s (14 atoms, 228 k-points) and 32 s (20 atoms, 152 k-points) on 16 vCPUs (AMD EPYC).", "r²SCAN single point, 6 runs: from 16 s (2 atoms, 6,992 k-points) to 57 s (10 atoms, 304 k-points, cell with vacuum) on 4 vCPUs (AMD EPYC), summing to 3.0 min.", "Together these used 1.9 vCPU-hours.", "These runs were for 4 cuts of its faces together."]}}